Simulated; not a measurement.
{"formula": "CsGa3(SeO3)2F6", "space_group": "P6_3mc", "property": "elastic stiffness", "method": {"name": "r²SCAN, from the stresses under strains of about 1% with the atoms relaxed, at 0 K", "program": "dft", "known_error": "In our tests of r²SCAN on semiconductors and insulators without moments, the bulk modulus was typically 6% from the measured one (167 crystals), and the shear modulus 4%, mostly too high (57)."}, "notes": ["The constants are the independent ones, in Voigt's notation, with x along a and y in the plane of a and b.", "The first three moduli are a polycrystal's, as Hill's means of Reuss's and Voigt's bounds, and they give the sound speeds and the Debye temperature. The hydrostatic bulk modulus is a single crystal's, in the limit of zero pressure. The minimum conductivity is Cahill's estimate of what vibrations alone would carry in the same solid fully disordered, at high temperature, and isn't the crystal's.", "An elastically stable crystal can still have unstable vibrations.", "The remaining notes are on the crystal's structure and ground state.", "The gap in r²SCAN is typically 20 to 30% too narrow, by our tests."], "caution": "Some of these results are doubtful; see the notes after them.", "structure": {"cell": {"a": 7.209, "c": 11.925}, "sites": [["Cs", "2b", "1/3", "2/3", 0.0001], ["Ga", "6c", 0.1663, 0.8337, 0.3061], ["Se", "2a", 0, 0, 0.094], ["Se", "2b", "1/3", "2/3", 0.5197], ["O", "6c", 0.1239, 0.8761, 0.1544], ["O", "6c", 0.2094, 0.7906, 0.4602], ["F", "6c", 0.1269, 0.8731, 0.8456], ["F", "6c", 0.4598, 0.5402, 0.2705]], "relaxed_in": "r²SCAN", "starting_structure": "a measured one from the Crystallography Open Database"}, "values": {"bulk_modulus_GPa": 39.1, "shear_modulus_GPa": 26.6, "young_modulus_GPa": 65.1, "poisson_ratio": 0.22, "elastically_stable": true, "elastic_constants_GPa": {"C11": 125, "C12": 35.2, "C13": 15.4, "C33": 37.2, "C44": 16.4}, "density_g_per_cm3": 4.39, "hydrostatic_bulk_modulus_GPa": 31.7, "bulk_modulus_bounds_GPa": [31.7, 46.5], "shear_modulus_bounds_GPa": [23.0, 30.2], "universal_anisotropy_index": 2.0, "bulk_over_shear_modulus": 1.47, "young_moduli_along_x_y_z_GPa": [111, 111, 34.2], "linear_compressibilities_along_x_y_z_per_TPa": [3.98, 3.98, 23.6], "longitudinal_sound_speed_km_per_s": 4.12, "transverse_sound_speed_km_per_s": 2.46, "mean_sound_speed_km_per_s": 2.72, "debye_temperature_K": 330, "minimum_lattice_thermal_conductivity_W_per_m_K": 0.83}, "ground_state": {"method": "r²SCAN", "program": "dft", "energy_above_hull_meV_per_atom": 0, "magnetic_order": "none"}, "notes_on_the_results": {"notes": ["The crystal is so anisotropic that its polycrystal's bulk modulus, and what follows from that, is only a rough guide."]}, "run_times": {"this_property": ["r²SCAN relaxation in a fixed cell for the elastic constants, 5 runs (36 atoms, 48 k-points): from 31 s (4 steps) to 1.8 min (5 steps) on 16 vCPUs (Intel Xeon), summing to 5.2 min."]}}